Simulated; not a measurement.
{"formula": "Zr5CS5", "space_group": "C2/m", "property": "electric field gradients and quadrupole couplings", "method": {"name": "r²SCAN", "program": "dft", "known_error": "In our tests on 74 crystals, 83 quadrupole couplings of various elements lay typically 10% from the measured ones, and within 25% four times in five, though small ones can be far off."}, "notes": ["The gradients are for atoms at rest. Vzz is the tensor's principal value of largest size. A coupling is the size of eQVzz/h, for the isotope's tabulated quadrupole moment Q (Stone, IAEA, INDC(NDS)-0833, 2021). A site's number counts its element's sites in the structure's order."], "caution": "Some of these results are doubtful; see the notes after them.", "structure": {"cell": {"a": 11.489, "b": 5.108, "c": 7.27, "beta": 108.61}, "sites": [["Zr", "2a", 0, 0, 0], ["Zr", "4i", 0.3509, 0, 0.1434], ["Zr", "4i", 0.3571, 0, 0.7073], ["C", "2b", 0, 0.5, 0], ["S", "2d", 0, 0.5, 0.5], ["S", "4i", 0.1631, 0, 0.8196], ["S", "4i", 0.1749, 0, 0.3343]], "relaxed_in": "r²SCAN", "starting_structure": "a calculated one from the Alexandria database"}, "values": {"sites": {"Zr1": {"Vzz_1e21_V_per_m2": -6.32, "asymmetry": 0.49, "isotope": "91Zr", "quadrupole_coupling_size_MHz": 26.9, "highest_NQR_line_MHz": 7.73}, "Zr2": {"Vzz_1e21_V_per_m2": -4.84, "asymmetry": 0.69, "isotope": "91Zr", "quadrupole_coupling_size_MHz": 20.6, "highest_NQR_line_MHz": 5.74}, "Zr3": {"Vzz_1e21_V_per_m2": -4.74, "asymmetry": 0.3, "isotope": "91Zr", "quadrupole_coupling_size_MHz": 20.2, "highest_NQR_line_MHz": 5.96}, "C": {"Vzz_1e21_V_per_m2": 2.14, "asymmetry": 0.2}, "S1": {"Vzz_1e21_V_per_m2": -4.13, "asymmetry": 0.42, "Vzz_axis": "along b", "isotope": "33S", "quadrupole_coupling_size_MHz": 6.93, "highest_NQR_line_MHz": 3.56}, "S2": {"Vzz_1e21_V_per_m2": 0.98, "asymmetry": 0.22, "Vzz_axis": "towards a neighbouring Zr", "isotope": "33S", "quadrupole_coupling_size_MHz": 1.64, "highest_NQR_line_MHz": 0.825}, "S3": {"Vzz_1e21_V_per_m2": 1.05, "asymmetry": 0.17, "Vzz_axis": "towards a neighbouring Zr", "isotope": "33S", "quadrupole_coupling_size_MHz": 1.77, "highest_NQR_line_MHz": 0.889}}}, "ground_state": {"method": "r²SCAN", "program": "dft", "energy_above_hull_meV_per_atom": 62, "magnetic_order": "none"}, "notes_on_the_results": {"notes": ["At S3, a coarser mesh of k-points changes the gradient by 15%.", "By Löwdin's projections, S1's p orbital along the axis of Vzz holds 1.67 electrons, and the two across it 1.53 each on average; S2's p orbital along the axis of Vzz holds 1.53 electrons, and the two across it 1.56 each on average; S3's p orbital along the axis of Vzz holds 1.57 electrons, and the two across it 1.58 each on average. These counts move charge from anions to cations, so they compare only between sites with like neighbours, and to about 0.03 electron. In our tests an imbalance of under 0.2 electron followed the gradient poorly.", "At Zr1, Zr2, Zr3 and C, a coarser mesh of k-points may change the gradient by up to a quarter, or by 0.04 × 10²¹ V/m² where it is small."]}, "run_times": {"this_property": ["r²SCAN single point with electric field gradients, 2 runs (11 atoms): 9 s (480 k-points) and 17 s (972 k-points) on 16 vCPUs (AMD EPYC).", "r²SCAN single point (11 atoms, 480 k-points): 15 s on 16 vCPUs (AMD EPYC).", "Together these used 11 vCPU-minutes."]}}